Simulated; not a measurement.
{"formula": "Gd2Cu2O2SeS", "space_group": "P4mm", "property": "electric field gradients and quadrupole couplings", "method": {"name": "r²SCAN", "program": "dft", "known_error": "In our tests on 74 crystals, none a known magnet or with a U, 83 quadrupole couplings lay typically 10% from the measured ones, but small ones can be far off, and in four salts with nearly degenerate d orbitals Fe's Mössbauer splittings were mostly 1.6 to 3 times too large."}, "notes": ["The gradients are for atoms at rest. Vzz is the tensor's principal value of largest size. A coupling is the size of eQVzz/h, for the isotope's tabulated quadrupole moment Q (Stone, IAEA, INDC(NDS)-0833, 2021). A site's number counts its element's sites in the structure's order.", "Spin–orbit coupling is left out, which can move the gradients at and beside Gd. In our tests it moved some heavy elements' by next to nothing, and Bi's in Bi₂Se₃ by over half.", "The gradient at Gd1 and Gd2 is less sure than the known error says: in our tests on three metals, Gd's was 0.4 to 1.6 times the measured one.", "The gradients are those of the magnetic state, whose order, uneven filling of the orbitals or slight distortion can give a site a gradient or an asymmetry that the structure's symmetry forbids. Where it makes a site's atoms differ, the largest is given. An NQR line leaves out the hyperfine field of that order, which would split it.", "The remaining notes are on the crystal's structure and ground state.", "The gap in r²SCAN is typically 20 to 30% too narrow, by our tests.", "r²SCAN can choose the wrong magnetic order, or give one to a crystal that really has none."], "caution": "The crystal's structure or ground state is in some doubt; see the notes after the results.", "structure": {"cell": {"a": 3.876, "c": 8.567}, "sites": [["Gd", "1a", 0, 0, 0], ["Gd", "1b", 0.5, 0.5, 0.2728], ["Cu", "2c", 0.5, 0, 0.6579], ["O", "2c", 0.5, 0, 0.1363], ["Se", "1a", 0, 0, 0.4673], ["S", "1b", 0.5, 0.5, 0.8157]], "relaxed_in": "r²SCAN", "starting_structure": "a calculated one from the Open Quantum Materials Database"}, "values": {"sites": {"Gd1": {"Vzz_1e21_V_per_m2": 12.3, "asymmetry": 0.0, "isotope": "155Gd", "quadrupole_coupling_size_MHz": 378, "highest_NQR_line_MHz": 189}, "Gd2": {"Vzz_1e21_V_per_m2": 12.9, "asymmetry": 0.0, "isotope": "155Gd", "quadrupole_coupling_size_MHz": 395, "highest_NQR_line_MHz": 198}, "Cu": {"Vzz_1e21_V_per_m2": 1.22, "asymmetry": 0.65, "Vzz_axis": "at right angles to c", "isotope": "63Cu", "quadrupole_coupling_size_MHz": 6.48, "highest_NQR_line_MHz": 3.46}, "O": {"Vzz_1e21_V_per_m2": 0.95, "asymmetry": 0.24, "isotope": "17O", "quadrupole_coupling_size_MHz": 0.59, "highest_NQR_line_MHz": 0.175}, "Se": {"Vzz_1e21_V_per_m2": 4.28, "asymmetry": 0.0}, "S": {"Vzz_1e21_V_per_m2": -1.96, "asymmetry": 0.0, "isotope": "33S", "quadrupole_coupling_size_MHz": 3.29, "highest_NQR_line_MHz": 1.65}}}, "ground_state": {"method": "r²SCAN", "program": "dft", "energy_above_hull_meV_per_atom": 22, "magnetic_order": "ferrimagnetic", "kind_of_order_is_decided_in_this_method": false}, "notes_on_the_results": {"notes": ["By Löwdin's projections, Cu's d orbitals hold 9.83 electrons, and dxy + dx²−y² − (dxz + dyz)/2 − dz² is −0.01, with z along the axis of Vzz. These counts move charge from anions to cations, so they compare only between sites with like neighbours, and to about 0.03 electron. A positive imbalance makes Vzz more positive, but uneven p orbitals, which aren't counted, often outweigh it.", "The remaining notes are on the crystal's structure and ground state.", "The magnetic order is undecided, since the lowest states are too close to rank with confidence. Its opposed Gd moments are equal, as in an antiferromagnet, and it counts as ferrimagnetic only because no symmetry relates their sites."]}, "run_times": {"this_property": ["r²SCAN single point with electric field gradients (8 atoms, 392 k-points, spin-polarised): 35 s on 4 vCPUs (AMD EPYC).", "r²SCAN single point (8 atoms, 392 k-points, spin-polarised): 36 s on 4 vCPUs (AMD EPYC).", "Together these used 4.7 vCPU-minutes."]}}